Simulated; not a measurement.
{"formula": "C12H10O12Pb3", "space_group": "C2/c", "property": "orbital make-up of the electronic states", "method": {"name": "r²SCAN+rVV10, with Löwdin's projections of the states", "program": "our DFT code", "known_error": "In our tests on 61 crystals, our DFT code and VASP agreed within 0.05 eV on a centre and 1 point on a share nine times in ten, but another choice of orbitals often changes a share by 10 to 60% of itself, and typically moves a centre by 0.1 eV, or by 0.3 for an early metal's d and 0.7 for a metal's p."}, "notes": ["Our DFT code projects the states on free atoms' orbitals, made orthogonal by Löwdin's method, and our own script averages over energy, so counts and shares are approximate.", "A shell's centre is the mean energy of the middle 80% of its filled states, over all its element's atoms, and its marks are the means around their 10% and 90% points. Its count includes its share of the bonds, so a formally empty shell has one too.", "What a shell has below the lowest energy that is counted, as in the 2s bands of N, O and F, is left out, so its count can be short.", "Energies are from the valence-band top, and states are counted down to −12 eV, or −17 for Pb 6s. A shell may have gaps between its marks, so its centre is a mean and needn't be a level. Weight in a distant band can pull a mark far out, and the centre too.", "The shares of the highest filled and the lowest empty state are means over any states that are degenerate with them. Those within 0.3 eV can differ, since a flatter band nearby can outweigh that state.", "The rest of the states lies in shells that aren't named, such as most elements' outer s, or in no orbital, as between the atoms.", "These states are calculated without spin–orbit coupling, which would split Pb 6p.", "The remaining notes are on the crystal's structure and ground state.", "The gap in r²SCAN+rVV10 is typically 20 to 30% too narrow, by our tests.", "With spin–orbit coupling a gap in r²SCAN+rVV10 is usually too narrow, so it needn't be nearer the real one than the gap without."], "caution": "The crystal's structure or ground state is in some doubt; see the notes after the results.", "values": {"filled_shells": {"Pb 6s": {"electrons_per_atom": 1.9, "centre_eV": -5.19, "lower_mark_eV": -8.4, "upper_mark_eV": -0.5}, "Pb 6p": {"electrons_per_atom": 0.9, "centre_eV": -3.15, "lower_mark_eV": -7.4, "upper_mark_eV": -0.6}, "H 1s": {"electrons_per_atom": 0.7, "centre_eV": -4.81, "lower_mark_eV": -8.9, "upper_mark_eV": -2.4}, "C 2p": {"electrons_per_atom": 2.4, "centre_eV": -5.15, "lower_mark_eV": -8.7, "upper_mark_eV": -2.1}, "O 2p": {"electrons_per_atom": 4.7, "centre_eV": -3.18, "lower_mark_eV": -7.1, "upper_mark_eV": -0.7}}, "shares_within_0.3_eV_of_the_valence_band_top_percent": {"O 2p": 66, "Pb 6s": 15, "C 2p": 11, "Pb 6p": 5, "H 1s": 1, "the rest": 3}, "shares_within_0.3_eV_of_the_conduction_band_bottom_percent": {"Pb 6p": 42, "C 2p": 28, "O 2p": 15, "H 1s": 5, "Pb 6s": 1, "the rest": 9}, "shares_of_the_highest_filled_state_percent": {"O 2p": 67, "Pb 6s": 17, "C 2p": 9, "Pb 6p": 3, "H 1s": 1, "the rest": 2}, "shares_of_the_lowest_empty_state_percent": {"Pb 6p": 41, "C 2p": 32, "O 2p": 14, "H 1s": 3, "the rest": 10}}, "structure": {"cell": {"a": 19.388, "b": 8.115, "c": 9.705, "beta": 92.88}, "sites": [["Pb", "4e", 0, 0.0355, 0.25], ["Pb", "8f", 0.1849, 0.0345, 0.5448], ["H", "8f", 0.0211, 0.3895, 0.8349], ["H", "8f", 0.0561, 0.5002, 0.9743], ["H", "8f", 0.0923, 0.4389, 0.1987], ["H", "8f", 0.1728, 0.3898, 0.9359], ["H", "8f", 0.1827, 0.4653, 0.1988], ["C", "8f", 0.0465, 0.2416, 0.0059], ["C", "8f", 0.0623, 0.3868, 0.9163], ["C", "8f", 0.1323, 0.3882, 0.8533], ["C", "8f", 0.1388, 0.4551, 0.2651], ["C", "8f", 0.1476, 0.2432, 0.7619], ["C", "8f", 0.1514, 0.3, 0.3488], ["O", "8f", 0.0059, 0.2663, 0.1007], ["O", "8f", 0.0721, 0.1014, 0.9806], ["O", "8f", 0.1016, 0.1895, 0.6754], ["O", "8f", 0.1317, 0.1615, 0.3029], ["O", "8f", 0.1847, 0.3139, 0.4644], ["O", "8f", 0.2085, 0.1878, 0.7672]], "relaxed_in": "r²SCAN+rVV10", "starting_structure": "a measured one from the Crystallography Open Database"}, "ground_state": {"method": "r²SCAN+rVV10", "program": "our DFT code", "energy_above_hull_meV_per_atom": 115, "magnetic_order": "none"}, "notes_on_the_results": {"notes": ["The remaining notes are on the crystal's structure and ground state.", "The ground state's band edges weren't searched for again with spin–orbit coupling, so its gap with that may be too wide."]}, "run_times": {"this_property": ["Our DFT code, r²SCAN+rVV10 single point with density of states (74 atoms, 48 k-points, 384-point k-mesh for the density of states): 6.4 min on 16 vCPUs (AMD EPYC)."]}}